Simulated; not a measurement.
{"formula": "Sc2FeRu5Si2", "space_group": "P4/mbm", "property": "electric field gradients and quadrupole couplings", "method": {"name": "r²SCAN", "program": "dft", "known_error": "In our tests on 74 crystals, none a known magnet or with a U, 83 quadrupole couplings lay typically 10% from the measured ones, but small ones can be far off, and in four salts with nearly degenerate d orbitals Fe's Mössbauer splittings were mostly 1.6 to 3 times too large."}, "notes": ["The gradients are for atoms at rest. Vzz is the tensor's principal value of largest size. A coupling is the size of eQVzz/h, for the isotope's tabulated quadrupole moment Q (Stone, IAEA, INDC(NDS)-0833, 2021). A site's number counts its element's sites in the structure's order.", "The remaining notes are on the crystal's structure and ground state.", "r²SCAN puts the magnetic metals Cr, Fe and Co too low in energy beside many of their compounds, so one that has been made can seem unstable, most of all where that element is among its competing phases.", "r²SCAN can give a metal moments that are too large, or that the real one lacks, and can choose the wrong order."], "caution": "Some of these results are doubtful; see the notes after them.", "structure": {"cell": {"a": 9.637, "c": 3.163}, "sites": [["Sc", "4g", 0.1712, 0.6712, 0], ["Fe", "2a", 0, 0, 0], ["Ru", "2c", 0, 0.5, 0.5], ["Ru", "8j", 0.0697, 0.2027, 0.5], ["Si", "4g", 0.3699, 0.8699, 0]], "relaxed_in": "r²SCAN", "starting_structure": "a calculated one from the Alexandria database"}, "values": {"sites": {"Sc": {"Vzz_1e21_V_per_m2": -2.6, "asymmetry": 0.54, "Vzz_axis": "at right angles to c (towards a neighbouring Si)", "isotope": "45Sc", "quadrupole_coupling_size_MHz": 13.8, "highest_NQR_line_MHz": 2.87}, "Fe": {"Vzz_1e21_V_per_m2": null}, "Ru1": {"Vzz_1e21_V_per_m2": 6.63, "asymmetry": 0.36, "isotope": "101Ru", "quadrupole_coupling_size_MHz": 73.8, "highest_NQR_line_MHz": 21.6}, "Ru2": {"Vzz_1e21_V_per_m2": -2.41, "asymmetry": 0.83, "isotope": "101Ru", "quadrupole_coupling_size_MHz": 26.8, "highest_NQR_line_MHz": 7.3}, "Si": {"Vzz_1e21_V_per_m2": 0.63, "asymmetry": 0.43}}}, "ground_state": {"method": "r²SCAN", "program": "dft", "energy_above_hull_meV_per_atom": 19, "magnetic_order": "antiferromagnetic"}, "notes_on_the_results": {"notes": ["In 10²¹ V/m², Vzz comes out as +0.42 (asymmetry 0.95) at Fe. That isn't given as a value, since it changes much with the k-points.", "At Ru1, Ru2 and Si, a coarser mesh of k-points may change the gradient by up to a quarter, or by 0.04 × 10²¹ V/m² where it is small.", "The gradients are those of the magnetic state, whose order, uneven filling of the orbitals or slight distortion can give a site a gradient or an asymmetry that the structure's symmetry forbids. Where it makes a site's atoms differ, the largest is given. Vzz runs from −2.60 to −2.48 at Sc, from +6.14 to +6.63 at Ru1 and from −2.41 to −1.70 at Ru2. An NQR line leaves out the hyperfine field of that order, which would split it.", "Where the asymmetry is near 1, Vzz's sign and axis say little."]}, "run_times": {"this_property": ["r²SCAN single point with electric field gradients, 2 runs (40 atoms, spin-polarised): 91 s (180 k-points) and 1.8 min (117 k-points) on 16 vCPUs (Intel Xeon)."]}}